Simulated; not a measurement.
{"step": "Co(CH3C(O)CHC(CH2)O)(acac)2* → Co(acac)2* + CH3C(O)CHC(CH2)O*", "abbreviations": {"acac": "acetylacetonate, C5H7O2"}, "face": "CoSi₂(111)", "about": "Part of a network of reactions for the thermal atomic layer deposition of CoSi2 on itself. The slab was cut from the crystal at rev-vdW-DF2's lattice (a = 5.349 Å), and is 10.7 Å thick, with its lowest 50% of atoms held and Si outermost. In rev-vdW-DF2 it had the lowest surface energy of 18 endings of 9 low-index faces that aren't polar, each in its smallest cell, at chemical potentials midway between those of the film's equilibria with its two neighbouring solids. In rev-vdW-DF2's tests of this slab with Cl, CO and an adatom, a finer k-mesh than the energies' moved an energy of adsorption by up to 0.02 eV (1.6%), a wider cell (where the site was the same) by 0.01 eV (1.2%), and more held layers by 0.09 eV (7.5%), where the percentages are of those energies' mean size.", "method": "Plane-wave PAW DFT in our DFT code. rev-vdW-DF2 made the structures and vibrations, from starts that learned potentials proposed, and r²SCAN+rVV10, optB88-vdW and RPBE are single points on those structures. optB88-vdW is close kin to rev-vdW-DF2, so their agreement shows little, and RPBE has no dispersion, so it binds large fragments too weakly. A star marks what is adsorbed. Each fragment is alone in its cell on a clean face, where a film that grows is crowded and rough. Energies are electronic, with no zero-point energy unless they say so. The slab is Co48Si96, with its lowest 72 atoms held, in a cell of 1.49 nm² by 30 Å, with a dipole correction. Its k-mesh is 2×2 shifted for structures and 3×3 shifted for energies, which are extrapolated from a Gaussian smearing of 0.2 eV. Each energy had a search for lower electronic states. rev-vdW-DF2's also tested for a magnet, and the other methods have spin only where it found one. Wavenumbers are with the slab held still, so by the reduced mass the stretch of a bond to one of its atoms is too low, by up to about half where that atom is much the lighter. Reactants and products are each at their lowest found, and apart, from runs that aren't among those timed here. For a metal complex that any cycle doses, a whole silane, H2, O2, O3 and N2O, that is only among the forms in which it lands from the gas. Atoms count as bonded within 1.22 times the sum of their covalent radii plus 0.1 Å, and hollows of different stacking aren't told apart.", "search": "The learned potential PET-MAD began 32 scans, and refined the lowest, which it also tried at 24 other places. Another learned potential climbed from 32 copies of the lowest tops. DFT tried 2 of the lowest paths, and a lower one may exist. Moves between sites and conformers are taken to be faster than the step. One calculator jumped between all these structures, which is the likely cause of any warning on its trajectory's energy.", "known_errors": ["Against 15 barriers of small molecules on Ru, Rh, Ir and NiAl, derived from measurements (three are those of functionals that match molecular beams, one of them RPBE), the mean absolute error was 0.41 eV (46% of the mean size) in rev-vdW-DF2, 0.50 (55%) in r²SCAN+rVV10, 0.35 (39%) in optB88-vdW and 0.16 (18%) in RPBE. On average rev-vdW-DF2 put the 7 from the gas 0.56 eV (77%) too low, the 5 splittings on the surface 0.29 eV (31%) too low and the 3 recombinations 0.28 eV (22%) too high. In rev-vdW-DF2, 29 differences between them of over 0.2 eV (0.87 on average) were 58% off, and 86% had the right sign. So rev-vdW-DF2 missed our pass mark (0.2 eV and 25%, with differences under 50% off and 85% right in sign). RPBE met it. Trends between faces are barely tested. No measured case had a halogen, a precursor or a large ligand, or was on Mo or a silicide.", "In all 26 whole reactions that were checked against tabulated enthalpies (of metal halides, carbonyls and RuO₄), all four methods put the way from the gaseous precursor to the film too far uphill, by a mean 1.6 to 1.9 eV a molecule (47% to 57% of the mean size). Their spread doesn't show this error, and how it's shared among the steps is unknown.", "A random 162 steps were searched again on PET-MAD alone, about three times as hard and from another seed. In rev-vdW-DF2 its top was over 0.1 eV lower (about 14% of a typical barrier) in 24, and that much higher in 11. Only 10 of the lower ones were converged saddles that lead to the products, and those were at most 0.5 eV lower.", "As a test of the program alone, VASP made r²SCAN+rVV10 single points on the same structures for 1099 steps of smaller fragments without spin. Its barriers differed from our DFT code's by a mean 0.004 eV (0.6% of their mean size), and by at most 0.03."], "outcome": "On the lowest proposed path DFT found no saddle, and its start relaxed straight to the products. The top is no stationary point: DFT relaxed it with its reacting coordinates held where PET-MAD's path was highest, and with springs on any other bond within the adsorbate that was about to part.", "top_above_the_reactants_eV": {"r²SCAN+rVV10": -0.43, "optB88-vdW": -0.19, "RPBE": -0.79}, "reaction_energy_eV": {"rev-vdW-DF2": -0.67, "r²SCAN+rVV10": -0.82, "optB88-vdW": -0.56, "RPBE": -0.74, "range": "0.26 eV, 37% of their mean size (0.26 eV without RPBE)", "signs": "agree"}, "rates": {"about": "By transition-state theory, at kT/h over the highest in free energy of the top and the two sides, with no tunnelling, diffusion or count of equivalent paths. Where two fragments meet, a constant is per site, and is to be multiplied by both coverages. The adsorbate's atoms vibrate harmonically on a rigid slab, with imaginary modes and those under 50 cm⁻¹ raised to that, which understates the entropy of what is loosely bound.", "°C": [200, 300, 400], "forward": "In every method its free energy only falls, so it's at the theory's ceiling of kT/h, about 1e13 per s.", "backward": {"rev-vdW-DF2_zero_point_change_to_the_top_eV": -0.04, "rev-vdW-DF2_prefactor_over_the_top_at_300_°C_per_s": "2.3e+15", "log10_rate_constant_per_s": {"rev-vdW-DF2": [7.2, 8.5, 9.5], "r²SCAN+rVV10": [5.5, 7.2, 8.3], "optB88-vdW": [8.3, 9.5, 10.3], "RPBE": [6.4, 7.9, 9.0], "range": [2.8, 2.3, 2.0], "range_without_RPBE": [2.8, 2.3, 2.0]}}}, "in_rev-vdW-DF2": {"apart": {"Co(CH3C(O)CHC(CH2)O)(acac)2*": "Co to 1 Co and 1 Si; C to 1 Si (×2); O to 1 Si (×3)", "Co(acac)2*": "Co to 1 Si; C to 1 Si (×2); O to 1 Co and 1 Si", "CH3C(O)CHC(CH2)O*": "C to 1 Si; O to 1 Co and 1 Si; O to 1 Si"}, "along_the_path": {"top": {"eV_against_the_top_on_the_structures_mesh": 0.0, "parting_Co1–O14_Å": 2.5, "bonded": "Co to 1 Co and 1 Si; C to 1 Si; O to 1 Co and 1 Si; O to 1 Si (×2)"}, "after": {"eV_against_the_top_on_the_structures_mesh": -0.06, "parting_Co1–O14_Å": 2.63, "bonded": "Co to 1 Co and 1 Si; C to 1 Si; O to 1 Co and 1 Si; O to 1 Si (×2)"}}, "at_the_top": {"bonds_to_the_slab_Å": {"Co1–Si(s)": [2.33], "Co1–Co(s)": [2.72], "C2–Si(s)": [2.01], "O6–Si(s)": [1.8], "O6–Co(s)": [2.08], "O14–Si(s)": [1.78], "O42–Si(s)": [1.78]}, "own_bonds_Å": {"C2–C5": 1.45, "C5–O6": 1.35, "C5–C7": 1.39, "C7–C9": 1.4, "C9–C10": 1.48, "C9–O14": 1.31, "C15–C19": 1.51, "Co1–O20": 2.0, "C19–O20": 1.28, "C19–C21": 1.41, "C21–C23": 1.41, "C23–C24": 1.51, "Co1–O28": 1.97, "C23–O28": 1.28, "C29–C33": 1.51, "Co1–O34": 2.08, "C33–O34": 1.26, "C33–C35": 1.42, "C35–C37": 1.38, "C37–C38": 1.48, "C37–O42": 1.32}, "bader_charge_e": -2.25, "bader_charges_e": {"Co1": 0.9, "C2": -0.49, "C5": 0.55, "O6": -1.3, "C7": -0.01, "C9": 0.69, "C10": 0.02, "O14": -1.31, "C15": 0.01, "C19": 0.77, "O20": -1.12, "C21": -0.07, "C23": 0.77, "C24": -0.0, "O28": -1.13, "C29": 0.01, "C33": 0.84, "O34": -1.14, "C35": -0.03, "C37": 0.63, "C38": -0.0, "O42": -1.32}, "work_function_eV": {"clean": 5.15, "with_it": 3.66}, "d_band_centre_of_the_bonded_atoms_when_clean_eV": -1.25, "moment_of_the_cell_μB": 2.4, "largest_move_of_a_slab_atom_Å": 0.55, "wavenumbers_cm-1": "35 40 50 56 60 65 70 75 78 84 90 96 108 109 116 132 144 152 163 166 187 191 193 203 207 212 219 238 249 253 260 280 288 300 375 383 406 416 445 467 480 520 524 533 554 556 565 625 628 638 652 656 692 743 760 771 784 913 918 925 926 931 939 993 994 996 997 999 1004 1006 1008 1008 1009 1012 1046 1137 1180 1182 1243 1245 1253 1300 1321 1334 1337 1337 1341 1354 1367 1381 1389 1391 1405 1409 1413 1415 1421 1422 1426 1437 1450 1499 1504 1517 1530 1573 2875 2907 2911 2913 2916 2926 2949 2983 2986 2996 3005 3029 3033 3034 3039 3042 3055 3097 3105 3118", "structure_Å": "Co1 0.00 0.00 1.94; C2 4.96 -3.45 1.96; H3 5.22 -4.25 2.67; H4 5.66 -2.60 2.06; C5 3.58 -3.01 2.06; O6 3.24 -2.06 1.16; C7 2.61 -3.50 2.94; H8 2.92 -4.19 3.72; C9 1.27 -3.08 2.90; C10 0.24 -3.51 3.87; H11 0.66 -3.99 4.76; H12 -0.44 -4.21 3.36; H13 -0.37 -2.63 4.15; O14 0.81 -2.36 1.91; C15 -3.70 -1.20 3.72; H16 -3.33 -2.01 4.37; H17 -4.13 -1.69 2.82; H18 -4.49 -0.64 4.24; C19 -2.56 -0.32 3.28; O20 -1.58 -0.93 2.72; C21 -2.64 1.07 3.50; H22 -3.53 1.44 4.00; C23 -1.67 2.03 3.14; C24 -1.89 3.48 3.49; H25 -0.92 3.94 3.74; H26 -2.60 3.60 4.32; H27 -2.29 4.00 2.61; O28 -0.58 1.79 2.51; C29 1.40 0.01 6.06; H30 0.35 -0.08 6.37; H31 1.91 0.73 6.71; H32 1.87 -0.98 6.18; C33 1.45 0.41 4.60; O34 0.90 -0.37 3.78; C35 2.11 1.62 4.26; H36 2.47 2.24 5.08; C37 2.34 2.11 2.99; C38 2.97 3.44 2.78; H39 2.29 4.07 2.19; H40 3.89 3.34 2.18; H41 3.21 3.93 3.73; O42 2.03 1.41 1.91; Co(s) 0.94 -0.15 -0.62; Si(s) -1.28 -0.14 -0.01; Si(s) 5.31 -3.96 0.05; Co(s) 4.21 -1.97 -0.67; Si(s) 1.63 -2.02 0.37; Si(s) 2.03 1.73 0.15"}}, "notes": ["Whatever has over nine atoms other than H is in a wider cell than the rest. Each energy is taken against its own cell's clean slab.", "In rev-vdW-DF2, r²SCAN+rVV10, optB88-vdW, RPBE the top lies below the reactants or the products, so the barrier is only the rise to the higher of those."], "run_times": ["a search for a fragment's poses with the learned potential PET-MAD (186 atoms): 4,180 s on 16 vCPUs (AMD EPYC).", "a search for a step's saddles with the learned potential PET-MAD (186 atoms): 6,451 s on 16 vCPUs (AMD EPYC).", "rev-vdW-DF2 search for a saddle and its ends in our DFT code, with the learned potential PET-MAD choosing the steps, 2 runs (186 atoms): 2,433 to 5,542 s each on 16 vCPUs (AMD EPYC).", "rev-vdW-DF2 relaxation of a slab in our DFT code (144 atoms): 66 s on 16 vCPUs (AMD EPYC).", "rev-vdW-DF2 single point on a slab in our DFT code, with a search for lower electronic states, 2 runs (144 atoms): 41 to 635 s each on 16 vCPUs (AMD EPYC).", "r²SCAN+rVV10 single point on a slab in our DFT code, with a search for lower electronic states (144 atoms): 256 s on 16 vCPUs (AMD EPYC).", "optB88-vdW single point on a slab in our DFT code, with a search for lower electronic states (144 atoms): 76 s on 16 vCPUs (AMD EPYC).", "RPBE single point on a slab in our DFT code, with a search for lower electronic states (144 atoms): 65 s on 16 vCPUs (AMD EPYC).", "searches for saddles and their ends with a learned potential, and not DFT (186 atoms): 17 s on one shared H100.", "rev-vdW-DF2 single point on a slab in our DFT code, with a search for lower electronic states (186 atoms): 630 s on 32 vCPUs (AMD EPYC).", "r²SCAN+rVV10 single point on a slab in our DFT code, with a search for lower electronic states (186 atoms): 540 s on 32 vCPUs (AMD EPYC).", "optB88-vdW single point on a slab in our DFT code, with a search for lower electronic states (186 atoms): 365 s on 32 vCPUs (AMD EPYC).", "RPBE single point on a slab in our DFT code, with a search for lower electronic states (186 atoms): 325 s on 32 vCPUs (AMD EPYC).", "rev-vdW-DF2 force constants of an adsorbate by finite differences in our DFT code, 7 runs (186 atoms): 1,666 to 2,566 s each on 16 vCPUs (AMD EPYC)."]}